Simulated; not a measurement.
{"material": "amorphous SiO₂/largely crystalline HfO₂ with an oxide layer of 50% B and 50% Sr", "family": "dipole layers between amorphous silica and largely crystalline hafnia", "design": {"dopant": "B", "codopant": "Sr", "share": 50}, "added_cations_1e14_per_cm2": {"B": 3.63, "Sr": 3.63}, "method": "Learned potentials made this structure. NEP89 quenched the two films, and PET-MAD relaxed them, and then, with every mass set to 25 u, melted the middle of the stack at 5000 K, held it at 3200 K for 4.5 ps, cooled it to 1400 K in 9 ps and then to 100 K, and relaxed it. r²SCAN at 500 eV (PAW, Γ point, dipole correction) then relaxed it for up to 12 steps, towards 0.12 eV/Å. Atoms tagged 0 stayed where the potentials put them, and those tagged 2 moved as one body. The undoped stacks' and crystalline oxides' values were calculated beforehand in the DFT code, with the same PAW files. A threshold shift is the vacuum step of a blank, which is the same stack with a layer of HfO₂, less this stack's.", "check_against_measurements": "This method missed its check: for six elements, differences between mean shifts were 0.32 V off, where 0.25 was allowed and predicting no change gives 0.44. That supports a large change's direction, and not its size. The other quantities are unchecked. No measured shift was compared for B. Measured with Sr alone, in other stacks: the most negative of five caps of unknown dose (Kirsch et al., Applied Physics Letters, 2008), whose shifts were 0.25 to 0.6 V in size (Sivasubramani et al., VLSI Symposium 2007).", "limits": "There is no silicon channel, gate metal or fixed charge, and the layer was put at the interface by hand. The potentials have no explicit long-range electrostatics. PET-MAD's energies favour large dipoles more than r²SCAN's do, so it probably exaggerates differences between layers. The slab's free faces can set its gap. The melt's height is fixed by an assumed volume for each oxide, which the added thickness mostly repeats.", "note": "This is one small glass. Its step scatters from glass to glass by 0.6 to 1.2 V, depending on the layer, so only the mean of many is a prediction. A state's shares are as the DFT code divides it among the atoms, and another division would give other shares.", "zero_of_the_shifts": "The blank only adds HfO₂ to HfO₂, which should shift nothing, yet its vacuum step lies 0.26 ± 0.05 V from that of the stack with no layer, for an unknown cause. So the zero of these shifts is unsure by about that much, and those from the blank were mostly more negative than the measured ones.", "threshold_shift_of_all_cells_V": {"mean": -0.779, "standard_error": 0.09, "cells": 127, "mean_from_the_stack_with_no_layer": -0.516}, "r2SCAN": {"vacuum_step_hafnia_less_silica_eV": -1.353, "slab_gap_eV": 3.475, "highest_filled_state_shares": {"O": 0.94, "Si": 0.04, "Hf": 0.0, "B": 0.0, "Sr": 0.01}, "lowest_empty_state_shares": {"O": 0.39, "Si": 0.0, "Hf": 0.61, "B": 0.0, "Sr": 0.0}, "threshold_shift_V": 0.014, "largest_force_left_eV_per_angstrom": 1.732, "dopants": {"B": {"effective_coordination_number": 2.98, "oxygen_bond_angstrom": 1.37, "share_of_its_oxygens_on_Si": 0.58, "share_of_its_oxygens_on_Hf": 0.33}, "Sr": {"effective_coordination_number": 4.91, "oxygen_bond_angstrom": 2.517, "share_of_its_oxygens_on_Si": 0.67, "share_of_its_oxygens_on_Hf": 0.39}}, "Si_O_Si_bridges": 41, "oxygens_on_one_Si": 15, "O_O_bonds": 0}, "structure_from_the_learned_potentials": {"cell_angstrom": [10.5, 10.5, 29.0], "elements": "O Si O O O O Si O O O Si O O O Si O O Si O Si O Si O O O Si O Si Si O Si Si O O O O Si O O O O O Si O O O O O Si Si Si Si O O O O O O O O Si O O Si Si Si O O Si O Si O Hf O O O Hf Hf Hf O O O Hf Hf O O O Hf Hf O O Hf O O O O Hf O O Hf Hf Hf O O O O O O Hf O Hf O O O O O Hf O Hf Hf O Hf O Hf O O O O O O Hf O Hf O O O O O Hf Hf O O O O B B O O B Sr O O Sr B O O O Sr O O O Sr", "tags": "101011110110010110111010100010111101110000100001001010100100000101101100222222211122122112121111122112221122211121212121212121212211221212111211111111111111111111", "positions_angstrom": [[5.566, 2.221, 16.464], [9.276, 6.598, 8.857], [1.193, 10.348, 10.301], [2.996, 5.014, 5.14], [8.272, 3.447, 10.347], [7.258, 9.755, 13.389], [9.027, 5.853, 14.055], [1.016, 9.014, 13.749], [1.563, 6.036, 6.871], [8.683, 6.11, 10.267], [0.394, 1.054, 11.1], [9.256, 2.443, 7.424], [2.486, 1.594, 8.864], [9.983, 2.175, 16.277], [8.118, 1.306, 7.313], [9.528, 1.185, 10.278], [3.789, 6.259, 11.778], [5.619, 5.34, 8.411], [3.397, 0.421, 11.328], [2.706, 0.313, 9.856], [8.665, 8.396, 11.668], [3.418, 9.474, 7.394], [4.399, 3.58, 11.811], [8.483, 7.932, 8.339], [5.668, 1.385, 13.584], [4.455, 5.193, 5.843], [5.246, 6.572, 5.48], [1.819, 4.564, 6.207], [6.464, 0.428, 12.595], [4.248, 5.209, 7.501], [6.641, 0.996, 16.493], [1.211, 3.829, 10.204], [8.495, 4.937, 15.22], [0.101, 4.699, 11.027], [0.328, 7.123, 8.803], [6.102, 7.501, 12.511], [0.61, 10.499, 14.082], [2.603, 4.62, 10.165], [0.644, 3.569, 8.712], [4.739, 2.2, 7.557], [10.146, 8.079, 6.429], [4.772, 8.794, 6.818], [7.592, 8.239, 12.823], [6.522, 4.073, 7.892], [7.016, 1.912, 6.28], [3.622, 9.763, 8.997], [6.17, 6.789, 7.939], [7.312, 1.356, 11.539], [5.922, 2.996, 6.801], [5.887, 7.631, 6.565], [8.028, 1.814, 10.19], [8.675, 8.676, 6.913], [0.364, 0.819, 12.688], [8.685, 10.321, 6.962], [1.289, 2.422, 11.025], [0.257, 4.085, 6.104], [2.465, 3.141, 6.729], [8.178, 7.268, 13.996], [2.119, 8.528, 7.247], [7.323, 1.287, 8.728], [10.026, 3.853, 7.558], [3.101, 0.407, 6.661], [5.366, 3.873, 5.541], [4.52, 7.355, 12.718], [0.922, 7.451, 7.31], [8.954, 4.726, 11.103], [8.514, 4.942, 12.632], [9.201, 5.213, 7.958], [4.037, 4.845, 10.981], [5.245, 5.248, 9.94], [3.167, 1.871, 7.409], [7.318, 8.254, 6.075], [9.67, 2.426, 22.33], [8.315, 9.43, 23.791], [3.065, 5.925, 23.801], [8.315, 5.925, 23.792], [9.683, 5.924, 22.324], [7.014, 4.173, 23.43], [9.683, 9.427, 22.322], [9.401, 7.652, 18.221], [1.702, 9.516, 19.624], [6.497, 7.326, 18.7], [1.768, 7.675, 23.431], [7.02, 7.676, 23.422], [9.41, 4.184, 18.259], [8.257, 0.69, 21.841], [5.865, 2.428, 23.859], [0.209, 2.512, 18.127], [8.105, 7.839, 19.75], [3.007, 4.168, 21.85], [4.068, 4.09, 18.204], [1.76, 0.678, 23.438], [4.028, 7.764, 18.094], [4.152, 9.317, 20.201], [4.098, 5.957, 20.07], [9.107, 5.933, 20.168], [5.395, 9.269, 18.41], [0.613, 2.426, 23.86], [5.536, 4.173, 22.046], [5.482, 2.573, 18.556], [2.706, 4.134, 19.699], [4.431, 5.926, 22.328], [0.287, 4.173, 22.048], [5.875, 5.931, 23.85], [9.822, 0.564, 18.361], [9.478, 2.437, 20.123], [3.019, 7.678, 21.846], [5.535, 0.68, 22.046], [4.419, 2.427, 22.337], [1.636, 2.342, 19.744], [2.902, 0.737, 19.682], [1.368, 4.312, 18.087], [5.876, 9.424, 23.852], [4.502, 0.661, 18.476], [5.546, 7.677, 22.034], [7.246, 1.327, 17.998], [7.014, 0.678, 23.429], [6.891, 2.385, 20.108], [4.43, 9.427, 22.33], [0.214, 9.24, 18.334], [3.056, 2.429, 23.819], [2.772, 7.637, 19.692], [8.258, 4.167, 21.842], [8.114, 4.004, 19.77], [0.624, 5.929, 23.855], [1.494, 5.888, 20.126], [3.064, 9.429, 23.802], [4.127, 2.484, 20.212], [0.287, 0.68, 22.047], [3.006, 0.689, 21.851], [5.144, 5.89, 18.133], [5.071, 6.003, 16.201], [1.762, 4.173, 23.437], [8.307, 2.428, 23.81], [9.745, 0.21, 14.925], [0.298, 7.676, 22.038], [1.908, 1.25, 17.463], [8.27, 7.678, 21.837], [8.238, 0.749, 19.698], [0.128, 5.852, 18.653], [6.974, 9.61, 19.65], [0.623, 9.423, 23.853], [6.563, 4.472, 18.596], [9.447, 9.389, 20.201], [1.675, 0.436, 16.383], [4.524, 5.762, 14.964], [1.238, 9.648, 16.624], [0.095, 6.233, 13.907], [9.235, 1.289, 15.592], [3.526, 2.4, 13.563], [5.539, 10.056, 11.551], [3.714, 8.76, 12.345], [0.344, 7.664, 11.838], [4.233, 9.877, 11.746], [6.109, 9.973, 16.645], [1.38, 7.379, 18.058], [4.383, 4.547, 14.469], [6.719, 3.586, 14.441], [1.783, 0.802, 15.025], [4.082, 6.958, 14.268], [7.847, 1.403, 15.479], [1.716, 7.417, 15.319]]}, "structure_after_r2SCAN": {"cell_angstrom": [10.5, 10.5, 29.0], "elements": "O Si O O O O Si O O O Si O O O Si O O Si O Si O Si O O O Si O Si Si O Si Si O O O O Si O O O O O Si O O O O O Si Si Si Si O O O O O O O O Si O O Si Si Si O O Si O Si O Hf O O O Hf Hf Hf O O O Hf Hf O O O Hf Hf O O Hf O O O O Hf O O Hf Hf Hf O O O O O O Hf O Hf O O O O O Hf O Hf Hf O Hf O Hf O O O O O O Hf O Hf O O O O O Hf Hf O O O O B B O O B Sr O O Sr B O O O Sr O O O Sr", "tags": "101011110110010110111010100010111101110000100001001010100100000101101100222222211122122112121111122112221122211121212121212121212211221212111211111111111111111111", "positions_angstrom": [[5.046, 2.066, 15.786], [9.276, 6.598, 8.857], [1.204, 10.325, 10.227], [2.996, 5.014, 5.14], [8.364, 3.431, 10.435], [7.437, 9.612, 13.05], [9.458, 6.064, 13.894], [1.156, 9.039, 13.428], [1.563, 6.036, 6.871], [8.666, 6.047, 10.257], [0.332, 1.025, 10.958], [9.256, 2.443, 7.424], [2.486, 1.594, 8.864], [9.548, 2.121, 15.557], [8.118, 1.306, 7.313], [9.477, 1.115, 10.127], [3.85, 6.284, 11.505], [5.619, 5.34, 8.411], [3.444, 0.427, 11.275], [2.717, 0.326, 9.841], [9.076, 8.291, 11.476], [3.418, 9.474, 7.394], [4.087, 3.507, 11.748], [8.483, 7.932, 8.339], [5.587, 0.873, 13.672], [4.455, 5.193, 5.843], [5.246, 6.572, 5.48], [1.819, 4.564, 6.207], [6.519, 0.293, 12.464], [4.248, 5.209, 7.501], [6.011, 0.707, 15.626], [1.233, 3.819, 10.174], [9.316, 5.465, 15.441], [0.194, 4.755, 11.009], [0.328, 7.123, 8.803], [6.398, 7.448, 11.961], [0.524, 10.401, 13.799], [2.597, 4.642, 9.999], [0.644, 3.569, 8.712], [4.739, 2.2, 7.557], [10.146, 8.079, 6.429], [4.772, 8.794, 6.818], [7.861, 8.145, 12.478], [6.522, 4.073, 7.892], [7.016, 1.912, 6.28], [3.622, 9.763, 8.997], [6.17, 6.789, 7.939], [7.319, 1.453, 11.596], [5.922, 2.996, 6.801], [5.887, 7.631, 6.565], [8.022, 1.819, 10.191], [8.675, 8.676, 6.913], [0.13, 0.768, 12.506], [8.685, 10.321, 6.962], [1.217, 2.393, 10.951], [0.257, 4.085, 6.104], [2.465, 3.141, 6.729], [8.347, 7.244, 13.777], [2.119, 8.528, 7.247], [7.323, 1.287, 8.728], [10.026, 3.853, 7.558], [3.101, 0.407, 6.661], [5.366, 3.873, 5.541], [4.824, 7.332, 12.282], [0.922, 7.451, 7.31], [9.062, 4.733, 11.145], [8.794, 4.891, 12.759], [9.201, 5.213, 7.958], [3.996, 4.779, 10.868], [5.309, 5.075, 9.932], [3.167, 1.871, 7.409], [7.318, 8.254, 6.075], [8.923, 2.211, 21.61], [7.568, 9.214, 23.071], [2.317, 5.71, 23.081], [7.567, 5.71, 23.072], [8.935, 5.709, 21.604], [6.266, 3.958, 22.71], [8.935, 9.212, 21.602], [8.643, 7.546, 17.418], [0.931, 9.269, 18.974], [5.747, 7.092, 18.197], [1.021, 7.46, 22.711], [6.272, 7.461, 22.702], [8.564, 3.846, 17.426], [7.509, 0.474, 21.12], [5.118, 2.213, 23.139], [-0.471, 2.322, 17.578], [7.452, 7.611, 19.016], [2.259, 3.953, 21.13], [3.338, 3.862, 17.532], [1.013, 0.462, 22.718], [3.288, 7.529, 17.405], [3.416, 9.144, 19.482], [3.334, 5.741, 19.446], [8.395, 5.699, 19.32], [4.689, 9.058, 17.738], [-0.135, 2.211, 23.14], [4.788, 3.958, 21.326], [4.796, 2.285, 17.873], [1.921, 3.966, 18.996], [3.683, 5.711, 21.608], [-0.461, 3.958, 21.327], [5.127, 5.716, 23.13], [9.14, 0.369, 17.558], [8.759, 2.217, 19.406], [2.272, 7.463, 21.126], [4.787, 0.465, 21.326], [3.671, 2.212, 21.617], [0.884, 2.198, 19.212], [2.191, 0.53, 19.0], [0.618, 4.043, 17.346], [5.128, 9.209, 23.132], [3.776, 0.427, 17.745], [4.798, 7.462, 21.314], [6.471, 0.974, 17.274], [6.266, 0.464, 22.709], [6.201, 2.141, 19.374], [3.682, 9.212, 21.61], [-0.446, 9.036, 17.553], [2.309, 2.214, 23.099], [1.953, 7.407, 18.972], [7.51, 3.952, 21.122], [7.418, 3.792, 19.06], [-0.124, 5.714, 23.134], [0.75, 5.714, 19.188], [2.317, 9.214, 23.082], [3.416, 2.23, 19.502], [-0.461, 0.465, 21.327], [2.258, 0.474, 21.131], [4.435, 5.638, 17.66], [4.665, 5.82, 15.795], [1.014, 3.958, 22.717], [7.56, 2.213, 23.09], [9.643, -0.104, 14.67], [-0.45, 7.461, 21.317], [1.334, 1.193, 17.078], [7.523, 7.463, 21.117], [7.532, 0.499, 18.936], [-0.691, 5.636, 17.453], [6.278, 9.378, 18.937], [-0.125, 9.208, 23.133], [5.861, 4.212, 17.912], [8.756, 9.199, 19.458], [1.411, 0.353, 15.999], [4.974, 5.767, 14.432], [1.123, 9.548, 16.221], [0.471, 6.378, 13.553], [8.936, 0.974, 15.151], [3.794, 2.512, 13.742], [5.64, 10.121, 11.26], [3.925, 8.706, 12.027], [0.829, 7.733, 11.474], [4.346, 9.898, 11.53], [5.35, 9.724, 15.9], [0.648, 7.225, 17.232], [5.525, 4.678, 13.866], [7.493, 3.641, 14.905], [1.609, 0.812, 14.709], [4.539, 6.962, 13.835], [7.571, 0.99, 15.086], [2.112, 7.529, 15.056]]}, "run_times": ["melt and quench of 2 cells with the learned potential PET-MAD, 64 runs (162 atoms): 2,868 to 6,389 s each on 4 vCPUs (AMD EPYC).", "r²SCAN relaxation, 128 runs (162 atoms): 114 to 1,656 s each on 16 vCPUs (AMD EPYC, Intel Xeon).", "HSE06 single point, 4 runs (162 atoms): 556 to 766 s each on 16 vCPUs (AMD EPYC, Intel Xeon)."]}